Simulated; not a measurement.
{"formula": "Hg3ZrS2Cl6", "space_group": "P-3m1", "property": "effective masses", "method": {"name": "r²SCAN+rVV10 without spin–orbit coupling or phonons, as the bare bands' conductivity masses, averaged over each edge's carriers at 300 K", "program": "The DFT code and BoltzTraP2 26.3.1", "known_error": "In our tests against HSE06 with spin–orbit coupling, r²SCAN's mean masses were 8% off for the electrons of 12 semiconductors and 13% off for the holes of nine, which were mostly too light."}, "notes": ["A carrier's mass is the harmonic mean over directions.", "The distance to the next band is the least at one k-point, among the states within 0.1 eV of the edge.", "Spin–orbit coupling on its heavy atoms can change the masses markedly.", "The remaining notes are on the crystal's structure and ground state.", "The gap of a halide in r²SCAN+rVV10 is typically 25 to 35% too narrow, by our tests."], "values": {"electron_mass_mₑ": 1.2, "electron_masses_by_direction_mₑ": {"in the ab plane": 1.0, "along c": 1.7}, "electron_density_of_states_mass_mₑ": 2.7, "effective_density_of_conduction_states_at_300_K_per_cm3": 1.1e+20, "conduction_bottom_at": "L", "distance_to_the_next_conduction_band_eV": 0.47, "hole_mass_mₑ": 1.7, "hole_masses_by_direction_mₑ": {"in the ab plane": 1.8, "along c": 1.6}, "hole_density_of_states_mass_mₑ": 4.1, "effective_density_of_valence_states_at_300_K_per_cm3": 2.1e+20, "valence_top_at": "A", "distance_to_the_next_valence_band_eV": 0.0}, "structure": {"cell": {"a": 7.435, "c": 6.943}, "sites": [["Hg", "3e", 0.5, 0, 0], ["Zr", "1b", 0, 0, 0.5], ["S", "2d", "1/3", "2/3", 0.1578], ["Cl", "6i", 0.1581, 0.8419, 0.7013]], "relaxed_in": "r²SCAN+rVV10", "starting_structure": "a calculated one from the Alexandria database"}, "ground_state": {"method": "r²SCAN+rVV10", "program": "dft", "energy_above_hull_meV_per_atom": 12, "magnetic_order": "none"}, "notes_on_the_results": {"notes": ["The remaining notes are on the crystal's structure and ground state.", "The crystal lies 12 meV per atom above another structure of this formula, a measured one (COD 1534936) in space group P2_1/c."]}, "run_times": {"this_property": ["r²SCAN+rVV10 single point with band energies (12 atoms, 36 k-points, bands at 27 k-points): 13 s on 4 vCPUs (Intel Xeon).", "r²SCAN+rVV10 single point with band energies, 5 runs (12 atoms, 36 k-points): from 12 s (bands at 260 k-points) to 34 s (bands at 320 k-points) on 16 vCPUs (Intel Xeon), summing to 1.7 min.", "BoltzTraP2, band interpolation and Boltzmann transport (12 atoms, 7 bands, 477 irreducible k-points): 14 s on 4 vCPUs (AMD EPYC).", "Together these used 28 vCPU-minutes."]}}